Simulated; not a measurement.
{"formula": "MgHfSe3", "space_group": "Cmc2_1", "property": "relaxed structure and formation energy", "method": {"name": "r²SCAN+rVV10", "program": "dft", "known_error": "On layered crystals in our tests, it missed measured formation enthalpies by 0.08 eV per atom and volumes by 1.9% on average. Its competing phases and elements may have used any of our builds. Put on one zero, their energies agreed within 0.13 meV per atom in nine of ten, but about one magnetic run in fifty ended in another state."}, "notes": ["The values with spin–orbit coupling rest on a further run, with no atom moved. All the others leave it out.", "The hull is built from a list of measured and predicted phases of these elements, in the same method. Most of those were relaxed by a learned potential and then loosely by DFT, which in a few left the potential's cell as it was.", "In our tests the cohesive energies of 22 transition metals missed by 0.4 eV per atom on average, and a compound carries its elements' errors in proportion.", "A label such as Se1 counts that element's sites, in the structure's order.", "The formation energy is relative to hcp Mg, hcp Hf and trigonal Se.", "Our list of phases has no other structure of this formula, so none was compared.", "The gap in r²SCAN+rVV10 is typically 20 to 30% too narrow, by our tests."], "caution": "Some of these results are doubtful; see the notes after them.", "values": {"formation_energy_eV_per_atom": -1.416, "energy_above_hull_meV_per_atom": 101, "cohesive_energy_eV_per_atom": 4.74, "band_gap_eV": 1.63, "gap_is_direct": false, "least_direct_gap_eV": 1.66, "density_g_per_cm3": 5.98, "volume_Å3_per_atom": 24.43, "magnetic_order": "none", "formation_energy_with_spin_orbit_eV_per_atom": -1.414, "band_gap_with_spin_orbit_eV": 1.57, "least_direct_gap_with_spin_orbit_eV": 1.61, "dimensions_of_bonding": 2, "is_polar": true, "nearest_neighbours_Å": {"Hf–Se": 2.48, "Mg–Se": 2.59}, "neighbours": {"Mg": "6 Se at 2.59 to 2.90 Å [MgSe₆ octahedron, uneven bonds, angles 82 to 97°]", "Hf": "6 Se at 2.48 to 3.01 Å [HfSe₆ octahedron, uneven bonds, angles 83 to 97°]", "Se1": "2 Hf at 2.59 Å and 1 Mg at 2.63 Å", "Se2": "3 Hf (2 at 2.78 and 1 at 3.01 Å) and 3 Mg (1 at 2.85 and 2 at 2.90 Å)", "Se3": "1 Hf at 2.48 Å and 2 Mg at 2.59 Å"}, "shortest_distances_of_other_pairs_Å": {"Mg–Hf": 3.64, "Mg–Mg": 3.82, "Hf–Hf": 3.82}, "lowest_mixture_of_other_formulas": [{"formula": "HfSe2", "space_group": "P-3m1", "share_of_atoms": 0.6, "formation_energy_eV_per_atom": -1.545, "structure_is_from": "the Materials Project"}, {"formula": "MgSe", "space_group": "Fm-3m", "share_of_atoms": 0.4, "formation_energy_eV_per_atom": -1.473, "structure_is_from": "the Materials Project"}], "energy_above_that_mixture_meV_per_atom": 101}, "structure": {"cell": {"a": 3.818, "b": 19.094, "c": 6.702}, "sites": [["Mg", "4a", 0, 0.154, 0], ["Hf", "4a", 0, 0.3443, 0.0348], ["Se", "4a", 0, 0.0911, 0.3485], ["Se", "4a", 0, 0.2498, 0.6746], ["Se", "4a", 0, 0.418, 0.3398]], "relaxed_in": "r²SCAN+rVV10", "before_relaxation": {"source": "a calculated one from the Alexandria database", "space_group": "Cmc2_1", "cell": {"a": 3.84, "b": 20.8, "c": 6.779}, "sites": [["Mg", "4a", 0, 0.161, 0], ["Hf", "4a", 0, 0.3373, 0.039], ["Se", "4a", 0, 0.1036, 0.3506], ["Se", "4a", 0, 0.2498, 0.6758], ["Se", "4a", 0, 0.4065, 0.3404]]}}, "notes_on_the_results": {"notes": ["DFT reaches this structure both by itself and after a learned potential has taken the relaxation's first steps. No distortion of lower symmetry was looked for, except any that an order of spins or orbitals brings, so the crystal may be unstable against one.", "In a separate calculation of its elastic constants at 0 K, a strain lowered the structure's energy, so it came out mechanically unstable. These values are for it undistorted.", "Through its 6 Se, Mg shares a face with 1 Hf, edges with 2 Mg and 4 Hf, and corners with 4 Mg (Mg–Se–Mg 136°) and 2 Hf. Through its 6 Se, Hf shares a face with 1 Mg, edges with 4 Mg and 2 Hf, and corners with 2 Mg and 4 Hf (Hf–Se–Hf 131°).", "The strongest bonds, judged by their lengths, form layers, and the shortest contact between those is Se–Se at 3.82 Å.", "No moments survive from a start with parallel spins.", "The band gap is indirect, from a point near k = (0.05, 0, 0.21) to a point near k = (0, 0.33, 0). At their nearest, the two edges' k-points lie 0.24 Å⁻¹ apart. The least direct gap lies at a point near k = (0, 0, 0.2). Here k is in the reciprocal axes of the conventional cell."]}, "run_times": {"relaxation_and_ground_state": ["The learned potential PET-MAD, first guess at the structure, which DFT may not use (10 atoms): 11 s on 4 vCPUs (AMD EPYC).", "r²SCAN+rVV10 single point, 3 runs (10 atoms): from 9 s (20 k-points) to 21 s (36 k-points, spin-polarised) on 4 vCPUs (AMD EPYC), summing to 50 s.", "r²SCAN+rVV10 relaxation, 3 runs (10 atoms): from 19 s (20 k-points, 5 steps) to 38 s (36 k-points, 9 steps) on 4 vCPUs (AMD EPYC), summing to 88 s.", "r²SCAN+rVV10 relaxation (10 atoms, 200 k-points, 4 steps): 15 s on 16 vCPUs (AMD EPYC).", "r²SCAN+rVV10 single point with band energies (10 atoms, 36 k-points, bands at 65 k-points): 13 s on 16 vCPUs (Intel Xeon).", "r²SCAN+rVV10 single point with band energies, 2 runs (10 atoms, 36 k-points): 13 s (bands at 10 k-points) and 17 s (bands at 22 k-points) on 4 vCPUs (AMD EPYC).", "r²SCAN+rVV10+SOC single point with band energies (10 atoms, 20 k-points, bands at 11 k-points): 11 s on 16 vCPUs (AMD EPYC).", "Together these used 22 vCPU-minutes."]}}